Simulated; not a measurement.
{"formula": "Sc4O", "space_group": "Cmce", "property": "plasma frequency and Fermi velocity", "method": {"name": "r²SCAN", "program": "The DFT code and BoltzTraP2 26.3.1", "known_error": "In our tests on 28 metals, its plasma frequencies missed the measured ones by 13% in the median and were mostly too high, most of all in the magnets Fe and FeSn, at 1.7 and 2.6 times the measured."}, "notes": ["BoltzTraP2 interpolated the bands from 195 irreducible k-points. The sums over the Fermi surface are at 300 K, without spin–orbit coupling. The plasma frequency is Drude's, unscreened. All electrons are taken to have one mean free path λ, which isn't calculated. Correlations that make electrons heavier are left out.", "These are the figures of the magnetic order that is given, and can change much with that order.", "The remaining notes are on the crystal's structure and ground state.", "r²SCAN can give a metal moments that are too large, or that the real one lacks, and can choose the wrong order."], "caution": "The crystal's structure or ground state is in some doubt; see the notes after the results.", "structure": {"cell": {"a": 6.4, "b": 11.4, "c": 5.305}, "sites": [["Sc", "8e", 0.25, 0.0706, 0.25], ["Sc", "8f", 0, 0.1681, 0.7818], ["O", "4a", 0, 0, 0]], "relaxed_in": "r²SCAN", "starting_structure": "a calculated one from the Alexandria database"}, "values": {"plasma_frequency_eV": 2.17, "rms_fermi_velocity_1e5_m_per_s": 2.1, "resistivity_times_mean_free_path_1e-16_ohm_m2": 23.4, "lowest_plasma_frequency_eV": 1.74, "highest_plasma_frequency_eV": 2.51, "resistivity_times_mean_free_path_along_best_axis_1e-16_ohm_m2": 16.6, "resistivity_times_mean_free_path_along_worst_axis_1e-16_ohm_m2": 37.0, "spin_polarisation_of_current_percent": -27}, "ground_state": {"method": "r²SCAN", "program": "dft", "energy_above_hull_meV_per_atom": 20, "magnetic_order": "ferromagnetic", "kind_of_order_is_decided_in_this_method": false}, "notes_on_the_results": {"notes": ["The plasma frequency is 2.51 eV along c, 2.18 along a and 1.74 along b, with a root mean square of 2.17.", "The resistivity times λ is 16.6 × 10⁻¹⁶ Ω m² along c, 24.3 along a and 37.0 along b, with a harmonic mean of 23.4.", "The mean plasma frequency is 1.31 eV for the majority spin and 1.72 eV for the minority spin, which add in squares. In these sums the two spins have 0.20 and 0.59 states per eV and atom, with root-mean-square velocities of 2.51 and 1.94 × 10⁵ m/s. With one relaxation time, the current's spin polarisation is 27%, in favour of the minority spin.", "The remaining notes are on the crystal's structure and ground state.", "The magnetic order is undecided, since the lowest states are too close to rank with confidence."]}, "run_times": {"this_property": ["r²SCAN single point with band energies, 3 runs (10 atoms, 504 k-points, spin-polarised): from 19 s (bands at 72 k-points) to 32 s (bands at 320 k-points) on 16 vCPUs (AMD EPYC), summing to 77 s.", "BoltzTraP2, band interpolation and Boltzmann transport, 2 runs (10 atoms): 5 s (17 bands, 72 irreducible k-points) and 5 s (15 bands, 195 irreducible k-points) on 4 vCPUs (AMD EPYC).", "Together these used 21 vCPU-minutes."]}}